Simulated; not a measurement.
{"formula": "BaSr2O3", "space_group": "P-3m1", "property": "band gap", "method": {"name": "HSE06, without phonons or spin–orbit coupling, but for the values that name the coupling", "program": "dft", "known_error": "In our tests on four oxides of alkali or alkaline-earth metals to which it gave over 4 eV, HSE06 was 1.0 to 1.7 eV narrower than the measured band gap."}, "notes": ["In hindsight, the tests on four oxides probably overstate HSE06's error by about a fifth, since for Li₂O and CaO they set its indirect gap against a measured one that is probably direct. With its direct gaps for those two, HSE06 is about 0.8 to 1.35 eV too narrow."], "values": {"band_gap_eV": 4.15, "gap_type": "direct", "valence_top_at": "M", "conduction_bottom_at": "M", "least_direct_gap_eV": 4.15, "band_gap_with_spin_orbit_eV": 4.11}, "structure": {"cell": {"a": 3.731, "c": 9.197}, "sites": [["Ba", "1a", 0, 0, 0], ["Sr", "2d", "1/3", "2/3", 0.3404], ["O", "1b", 0, 0, 0.5], ["O", "2d", "1/3", "2/3", 0.8189]], "relaxed_in": "r²SCAN", "starting_structure": "a calculated one from the Open Quantum Materials Database"}, "ground_state": {"method": "r²SCAN", "program": "dft", "energy_above_hull_meV_per_atom": 20, "band_gap_eV": 3.18, "magnetic_order": "none"}, "notes_on_the_results": {"notes": ["The gap with spin–orbit coupling is HSE06's, less the 0.04 eV that the coupling takes from the gap in r²SCAN on this structure."]}, "run_times": {"this_property": ["HSE06 single point with band energies (6 atoms, 50 k-points, bands at 1 k-point): 20 s on 16 vCPUs (Intel Xeon).", "r²SCAN+SOC single point with band energies (6 atoms, 72 k-points, with a search for the band edges): 25 s on 16 vCPUs (AMD EPYC).", "Together these used 12 vCPU-minutes.", "Of these, the runs added for a study of the band edges with spin–orbit coupling used 6.7 vCPU-minutes."]}}